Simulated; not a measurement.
{"formula": "Mg2FeRuO6", "space_group": "R3", "property": "lattice thermal conductivity", "of": {"temperature_K": 600}, "method": {"name": "the phonons' Boltzmann equation with three-phonon, four-phonon and isotope scattering but none by spins, and wave-like tunnelling between branches, on forces from r²SCAN+U", "program": "The DFT code, phono3py 4.13 and FourPhonon 1.3, with our own scripts for the force constants", "known_error": "In our test of r²SCAN near 300 K on 44 crystals that are bonded in three dimensions, it lay typically 13% above single crystals' measured values and 50% above polycrystals', and one in ten was off by a factor of 2. None of those was a metal or a magnet, or held hydrogen."}, "notes": ["Fe and Ru are ordered here on sites with like surroundings, over which a real sample may mix them at random. The conductivity is the ordered model's. Scattering by disorder is left out, so the disordered alloy's may be several times lower, above all where it mixes unlike masses.", "The conductivity is a mean over directions, for the perfect lattice as it is at 0 K, whether or not that survives to this temperature.", "The force constants were fitted to the forces in 142 randomly displaced supercells, with Born charges found by perturbation theory with PBEsol+U, on the crystal as relaxed in that, with a U of 3.5 eV on Fe and 3.5 eV on Ru.", "The forces are those of the ferrimagnetic state that was calculated, at 0 K. Heat that the spins carry is left out, and so is their scattering of phonons. That scattering would lower the lattice's part, above all where the spins are disordered. In our test at 300 K, MnF₂, MnO and MnTe, and NiO and Fe₂O₃ with a U, came out at 0.7 to 1.4 times their measured conductivities, but Cr₂O₃ at 3.4 times.", "The strongest bonds set the cubic forces' share, which says little of a loosely held atom.", "The carriers' medians are weighted by the heat that each mode carries, and that of the free path needn't be the product of the other two. These medians follow whichever modes still carry the heat, so more scattering can raise them.", "Branches are counted from the lowest at each wavevector.", "The phonons' mesh has 1,089 wavevectors, and a listed mode's share of the heat is that of all its equivalent wavevectors together. The modes nearest Γ also stand for the longer waves that the mesh misses, so their shares, and those of the lowest frequencies, depend on the mesh.", "Tunnelling between branches is in the conductivity, and is left out of the shares of the heat and of the medians.", "An element's sites are numbered in the order in which the structure lists them.", "The heat capacity and the diffusivity too are the vibrations' alone.", "Wavevectors q are in the reciprocal axes of the conventional cell.", "The remaining notes are on the crystal's structure and ground state.", "r²SCAN+U can choose the wrong magnetic order, or give one to a crystal that really has none."], "caution": "The crystal's structure or ground state is in some doubt; see the notes after the results.", "structure": {"cell": {"a": 5.091, "c": 13.684}, "sites": [["Mg", "3a", 0, 0, 0], ["Mg", "3a", 0, 0, 0.4977], ["Fe", "3a", 0, 0, 0.2115], ["Ru", "3a", 0, 0, 0.7031], ["O", "9b", 0.0395, 0.3448, 0.772], ["O", "9b", 0.0416, 0.6826, 0.2743]], "relaxed_in": "r²SCAN+U (U = 2.5 eV on Fe)", "starting_structure": "a calculated one from the Alexandria database"}, "values": {"conductivity_W_per_m_K": 5.2, "conductivity_by_axis_W_per_m_K": {"a": 5.2, "b": 5.2, "c": 5.2}, "isotopically_pure_conductivity_W_per_m_K": 5.2, "conductivity_in_100_nm_grains_W_per_m_K": 3.9, "conductivity_by_axis_within_one_100_nm_grain_W_per_m_K": {"a": 4.0, "b": 4.0, "c": 3.9}, "frequency_below_which_heat_is_carried_in_100_nm_grains_cm-1": {"50%": 106, "90%": 212}, "percent_of_heat_by_the_lowest_three_branches_in_100_nm_grains": 86, "lattice_thermal_diffusivity_mm2_per_s": 1.4, "isochoric_heat_capacity_MJ_per_m3_K": 3.73, "heat_carriers": {"median_free_path_nm": 22, "median_speed_km_per_s": 4.1, "median_lifetime_ps": 4.4, "percent_of_heat_capacity_that_carries_half_the_heat": 0.56}, "frequency_below_which_heat_is_carried_cm-1": {"50%": 85, "90%": 177}, "percent_of_heat_by_frequency_cm-1": {"0 to 50": 17, "50 to 100": 41, "100 to 150": 27, "150 to 200": 7, "200 to 250": 2, "250 to 300": 2, "over 300": 4}, "percent_of_heat_by_branch": {"1": 23, "2": 34, "3": 32, "4": 1, "5": 1, "6": 2, "7 to 30": 6}, "modes_that_carry_the_most_heat": [{"branch": 3, "at": "q = (1/11, 0, 0)", "equivalent_wavevectors": 6, "frequency_cm-1": 55, "speed_km_per_s": 7.9, "lifetime_ps": 20, "percent_of_heat": 9.4}, {"branch": 3, "at": "q = (0, 0, 1/3)", "equivalent_wavevectors": 2, "frequency_cm-1": 62, "speed_km_per_s": 7.4, "lifetime_ps": 22, "percent_of_heat": 4.4}, {"branch": 2, "at": "q = (1/11, 0, 1/3)", "equivalent_wavevectors": 6, "frequency_cm-1": 45, "speed_km_per_s": 4.2, "lifetime_ps": 26, "percent_of_heat": 3.7}, {"branch": 2, "at": "q = (1/11, 0, 0)", "equivalent_wavevectors": 6, "frequency_cm-1": 30, "speed_km_per_s": 4.4, "lifetime_ps": 21, "percent_of_heat": 3.2}, {"branch": 1, "at": "q = (1/11, 0, 0)", "equivalent_wavevectors": 6, "frequency_cm-1": 29, "speed_km_per_s": 4.2, "lifetime_ps": 23, "percent_of_heat": 3.1}, {"branch": 1, "at": "q = (0, 1/11, 1/3)", "equivalent_wavevectors": 6, "frequency_cm-1": 45, "speed_km_per_s": 4.2, "lifetime_ps": 18, "percent_of_heat": 2.4}, {"branch": 3, "at": "q = (1/11, 0, 1/3)", "equivalent_wavevectors": 6, "frequency_cm-1": 83, "speed_km_per_s": 7.4, "lifetime_ps": 5.3, "percent_of_heat": 2.3}, {"branch": 2, "at": "q = (0, 1/11, 1/3)", "equivalent_wavevectors": 6, "frequency_cm-1": 47, "speed_km_per_s": 4.3, "lifetime_ps": 14, "percent_of_heat": 2.1}], "heat_capacity_weighted_anharmonic_linewidth_percent_of_frequency": 3.0, "cubic_forces_at_classical_thermal_displacements_percent_of_harmonic": 21, "four_phonon_percent_of_heat_carrying_phonons_scattering": 8, "tunnelling_percent_of_conductivity": 10}, "ground_state": {"method": "r²SCAN+U", "program": "dft", "energy_above_hull_meV_per_atom": 6, "magnetic_order": "ferrimagnetic"}, "notes_on_the_results": {"notes": ["The conductivity would be 8% higher without four-phonon scattering, and unchanged in the relaxation-time approximation.", "Our own correction for the longest sound waves, which phono3py's mesh samples poorly, gives 13% of the conductivity.", "The grains' walls are taken to scatter every phonon. The conductivity in grains includes 0.54 W/(m K) of tunnelling, which was calculated again with the walls' scattering added to the modes' widths. The values by axis within one grain include tunnelling.", "Tunnelling isn't calculated again for the mean values without four-phonon scattering and with one isotope of each element, but is held at 0.54 W/(m K).", "By the fitted force constants, the lowest optical mode at Γ is 212 cm⁻¹, moving the atoms mostly along c, with 49% of its kinetic energy on Fe, 27% on Mg (17% on Mg1 and 10% on Mg2) and 16% on Ru; and the lowest mode of the waves that double the cell, at q = (0, 0, 3/2), is 131 cm⁻¹, moving the atoms mostly perpendicular to c, with 46% of its kinetic energy on Ru, 29% on O (14% on O1 and 14% on O2), 13% on Mg (12% on Mg1) and 12% on Fe. A mode can be low because its atoms are heavy, so these shares needn't show which atom is held most loosely.", "A separate calculation of its harmonic spectrum, by frozen waves, found no imaginary mode at its own wavevectors.", "The remaining notes are on the crystal's structure and ground state.", "The crystal has moments on Ru, which has no U, and in our tests on such compounds the gap in r²SCAN+U was typically a third of HSE06's.", "The ground state leaves out spin–orbit coupling, which is strong on Ru, and can change or remove the moments, and with them the order and any gap."]}, "run_times": {"this_property": ["Drawing of randomly displaced supercells: 2 s on 4 vCPUs (AMD EPYC).", "r²SCAN+U single point, 146 runs (spin-polarised): from 9 s (40 atoms, 12 k-points) to 53 s (50 atoms, 50 k-points) on 16 vCPUs (AMD EPYC), summing to 36 min.", "PBEsol+U single point, 2 runs (10 atoms, spin-polarised): 11 s (98 k-points) and 23 s (432 k-points) on 4 vCPUs (AMD EPYC).", "PBEsol+U relaxation (10 atoms, 98 k-points, spin-polarised, 6 steps): 16 s on 4 vCPUs (AMD EPYC).", "PBEsol+U single point with band energies (10 atoms, 432 k-points, bands at 93 k-points, spin-polarised): 9 s on 16 vCPUs (AMD EPYC).", "PBEsol+U single point with band energies, 2 runs (10 atoms, 432 k-points, spin-polarised): 20 s (bands at 7 k-points) and 21 s (bands at 21 k-points) on 4 vCPUs (AMD EPYC).", "PBEsol+U DFPT permittivity and Born charges with their ground state (10 atoms, 6×6×6 k-mesh, further k-points of its own for the field's response, spin-polarised): 21 s on 16 vCPUs (AMD EPYC).", "phono3py and FourPhonon, phonon Boltzmann transport with three-phonon scattering and randomly sampled four-phonon processes, after a fit of force constants to given forces (10 atoms, 1,089 three-phonon q-points): 3.8 min on 16 vCPUs (Intel Xeon).", "Together these used 11 vCPU-hours."]}}